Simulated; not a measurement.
{"formula": "La3Ir3O11", "space_group": "Pn-3", "property": "dilute substitutional solute", "of": {"solute": "Co"}, "method": {"name": "r²SCAN supercell, relaxed in a fixed cell and corrected for its strain", "program": "dft", "known_error": "In pure non-magnetic metals, plain r²SCAN missed 22 measured heats of solution by 0.13 eV on average and up to 0.5, 32 changes of volume by 0.6 Å³ and up to 3.8, with transition metals' the worst, and 18 bindings with a vacancy by 0.07 eV and up to 0.2, and all three heats at saturation were 0.3 to 0.7 eV too high; no compound was checked; no magnet was checked in this functional."}, "notes": ["Those differ slightly, which adds to the error of any difference between the runs, and can by itself fail a check.", "An element's sites are numbered in the order in which the structure lists them.", "The values leave out spin–orbit coupling.", "The remaining notes are on the crystal's structure and ground state.", "Without a U, r²SCAN can turn an insulating oxide or halide with moments into a metal.", "The magnetic orders were compared without spin–orbit coupling, which is strong on Ir, and can change which is lowest.", "r²SCAN can give a metal moments that are too large, or that the real one lacks, and can choose the wrong order."], "caution": "The crystal's structure or ground state is in some doubt; see the notes after the results.", "values": {"replaces": "Ir", "heat_of_solution_from_its_element_eV": -1.44, "chemical_potential_of_the_replaced_atom_for_that_heat_from_its_element_eV": -0.71, "heat_of_solution_at_saturation_eV": 0.29, "change_of_volume_Å3_per_solute_atom": -5.5}, "structure": {"origin_choice": 2, "cell": {"a": 9.501}, "sites": [["La", "4b", 0, 0, 0], ["La", "8e", 0.3863, 0.3863, 0.3863], ["Ir", "12g", 0.0926, 0.75, 0.25], ["O", "8e", 0.1444, 0.1444, 0.1444], ["O", "12f", 0.614, 0.25, 0.25], ["O", "24h", 0.042, 0.0852, 0.747]], "relaxed_in": "r²SCAN", "starting_structure": "a measured one from the Crystallography Open Database"}, "ground_state": {"method": "r²SCAN", "program": "dft", "energy_above_hull_meV_per_atom": 0, "magnetic_order": "ferrimagnetic", "kind_of_order_is_decided_in_this_method": false}, "notes_on_the_results": {"notes": ["One atom of Co took the place of one of Ir or La or O in a ferrimagnetic supercell of 68 atoms that repeats every 9.5 Å, and the atoms were relaxed in the fixed cell. Each of 11 unlike sites was calculated.", "Its heat of solution on Ir is −1.44 eV, counted from ferromagnetic fcc Co (space group Fm-3m, lower in r²SCAN than its usual form), so dissolving it gives off heat. That is for the growth of the host that favours the solute most, with a chemical potential, counted from the element at 0 K, of −0.71 eV for Ir, in equilibrium with O₂ gas at 1000 K and 1 bar and solid La₅Ir₂O₁₂ from Alexandria. The heat would be −1.44 eV on Ir, 0.53 eV on La2, 0.54 eV on La2, 0.62 eV on La1, 2.70 eV on O2, 2.70 eV on O2, 3.37 eV on O1, 3.51 eV on O3, 3.51 eV on O3 and 4.25 eV on O1, in the growth that favours each. So those differences needn't be site preferences. The Co prefers the site of Ir to that of La2 by 2.03 eV where the host is grown poorest in Ir, the site of Ir to that of La2 by 1.91 eV where it is poorest in La, and the site of Ir to that of La2 by 1.85 eV where it is poorest in O. At saturation the heat on Ir is 0.29 eV, with chemical potentials, counted from the elements at 0 K, of −1.73 eV for Co and −0.71 eV for Ir, in equilibrium with O₂ gas at 1000 K and 1 bar, solid La₅Ir₂O₁₂ from Alexandria and solid LaCo₃O₆ (structure by analogy). That heat depends on how stable solid La₅Ir₂O₁₂ and solid LaCo₃O₆ really are, for which only a predicted structure was used. The higher the heat at saturation, the less dissolves. r²SCAN puts the magnetic metal Co too low in energy beside many of its compounds, so a heat that is counted from it may be some tenths of an eV too high, above all where the solute loses its moment.", "With the Co on Ir, relaxing moves the nearest atoms: 6 O by 0.06 Å inwards on average. The Co stays on the site, and as nearest neighbours has 6 O at 1.89 to 1.97 Å. By the cell's stress and the host's bulk modulus, each atom of Co would shrink the crystal by 5.5 Å³, or 44% of a mean atom's volume. For the fixed cell's strain, 0.02 eV has been taken off its energy there. The Co has next to no moment. It changes the crystal's net moment by +0.50 μB.", "On Ir the Co would change the volume by −5.5 Å³, has next to no moment, and has 6 O at 1.89 to 1.97 Å. On La2 it would change the volume by −2.9 Å³, ends 0.76 Å off the site, has a moment of 2.64 μB along the host's, and has 3 O at 1.82 Å. On La2 it would change the volume by −3.1 Å³, ends 0.75 Å off the site, has a moment of 2.64 μB along the host's, and has 3 O at 1.82 Å. On La1 it would change the volume by −8.2 Å³, has a moment of 2.53 μB against the host's, and has 8 O at 2.09 to 2.94 Å.", "With the Co on O2, a check fails. It changes the moments of atoms over 5.1 Å away by up to 0.6 μB, so the supercell has left the crystal's magnetic state. With the Co on O2, a check fails. It changes the moments of atoms over 5.1 Å away by up to 0.5 μB, so the supercell has left the crystal's magnetic state. With the Co on O1, a check fails. It changes the moments of atoms over 5.3 Å away by up to 0.6 μB, so the supercell has left the crystal's magnetic state. With the Co on O3, a check fails. It changes the moments of atoms over 5.0 Å away by up to 0.4 μB, so the supercell has left the crystal's magnetic state. With the Co on O3, a check fails. It changes the moments of atoms over 5.0 Å away by up to 0.5 μB, so the supercell has left the crystal's magnetic state. With the Co on O1, a check fails. It changes the moments of atoms over 5.3 Å away by up to 0.7 μB, so the supercell has left the crystal's magnetic state. That bears only on a much dearer site's figure.", "No site between the atoms was calculated. Each cell was relaxed again after the Co had been pushed 0.3 Å off its place, so that no symmetry could hold it. That lowered the cell's energy by 0.16 eV for the lone Co on La2, 0.05 eV for the lone Co on La1, 2.29 eV for the lone Co on O1 and 1.41 eV for the lone Co on O1, and the results above are for those forms. That relaxation also gained 0.04 eV for the lone Co on O3, but a later run or check failed there, so the results above leave that out. A lower form may still have been missed. Zero-point motion and the entropy of vibrations are left out.", "The remaining notes are on the crystal's structure and ground state.", "The magnetic order is undecided, since the lowest states are too close to rank with confidence.", "Spin–orbit coupling takes the ground state's largest spin moment from 0.44 to 0.14 μB."]}, "run_times": {"this_property": ["Choice of a supercell: 1 s on 16 vCPUs (AMD EPYC).", "r²SCAN single point (68 atoms, 250 k-points, spin-polarised): 3.2 min on 16 vCPUs (AMD EPYC).", "r²SCAN single point, 40 runs (68 atoms, spin-polarised): from 32 s (3×3×3 k-mesh) to 16 min (250 k-points) on 16 vCPUs (AMD EPYC), summing to 2.2 h.", "r²SCAN single point, 7 runs (68 atoms, 250 k-points, spin-polarised): 9.0 to 13 min each on 32 vCPUs (AMD EPYC), summing to 76 min.", "r²SCAN relaxation in a fixed cell, 41 runs (68 atoms, 3×3×3 k-mesh, spin-polarised): from 70 s (5 steps) to 13 min (20 steps) on 16 vCPUs, summing to 2.8 h.", "r²SCAN single point, 3 runs (68 atoms, spin-polarised): from 3.3 min (3×3×3 k-mesh) to 27 min (250 k-points) on 16 vCPUs (AMD EPYC), summing to 35 min.", "Together these used 131 vCPU-hours.", "Its runs, timed or not, include those on the perfect crystal, but not any shared ones behind its elements' energies and its competing phases."]}}